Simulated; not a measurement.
{"formula": "Pb7SnTe8", "space_group": "Fm-3m", "property": "Raman spectrum", "method": {"name": "harmonic modes at Γ, from force constants by displacements in r²SCAN+rVV10, and Born charges and Raman tensors by perturbation theory in r²SCAN, with Placzek's formula for a powder's areas at 532 nm and 300 K, off resonance", "program": "The DFT code, with our own scripts for the modes, their symmetries and their areas", "known_error": "In our tests on 40 insulators, half of 110 measured Raman lines were met within 1.4%, and nine in ten within 7%."}, "notes": ["Strongest means of largest area. Widths aren't calculated, and a narrow line may stand taller.", "The vibrations are calculated without spin–orbit coupling, which can shift them with such heavy atoms.", "The remaining notes are on the crystal's structure and ground state.", "Without spin–orbit coupling, the gap in r²SCAN+rVV10 of a compound of Pb, Bi or Po can be far wider than the real one, as it is in PbTe and Bi₂Te₃.", "With spin–orbit coupling a gap in r²SCAN+rVV10 is usually too narrow, so it needn't be nearer the real one than the gap without."], "caution": "Some of these results are doubtful; see the notes after them.", "values": {"lines_allowed_by_symmetry": 4, "strongest_line_cm-1": null, "strongest_line_percent_of_area": null, "strongest_line_efficiency_1e-9_per_cm_per_sr": null, "total_efficiency_1e-9_per_cm_per_sr": null, "lines": [{"frequency_cm-1": 93, "symmetry": "Eg", "area_percent_of_strongest": null, "kinetic_energy_and_motion": "Te 100%"}, {"frequency_cm-1": 100, "symmetry": "T2g", "area_percent_of_strongest": null, "kinetic_energy_and_motion": "Te 100%"}, {"frequency_cm-1": 103, "symmetry": "A1g", "area_percent_of_strongest": null, "kinetic_energy_and_motion": "Te 100%"}, {"frequency_cm-1": 111, "symmetry": "T2g", "area_percent_of_strongest": null, "kinetic_energy_and_motion": "Te 100%"}], "optical_modes_by_where_symmetry_allows_them": {"Raman": "A1g + Eg + 2T2g", "infrared": "7T1u", "neither Raman nor infrared": "A2u + Eu + T1g + 3T2u"}, "mean_electronic_permittivity": 25.48}, "structure": {"cell": {"a": 12.943}, "sites": [["Pb", "4a", 0, 0, 0], ["Pb", "24d", 0, 0.25, 0.25], ["Sn", "4b", 0.5, 0.5, 0.5], ["Te", "8c", 0.25, 0.25, 0.25], ["Te", "24e", 0.2527, 0, 0]], "relaxed_in": "r²SCAN+rVV10", "starting_structure": "an ordered model of a disordered alloy, made by putting other elements into a structure from the Materials Project or the Crystallography Open Database and relaxing it with the learned potential PET-OMat"}, "ground_state": {"method": "r²SCAN+rVV10", "program": "dft", "energy_above_hull_meV_per_atom": 2, "magnetic_order": "none"}, "notes_on_the_results": {"notes": ["In r²SCAN+rVV10 the least direct gap is only 0.59 eV, under our limit of 0.7 eV, below which a response of third order depends strongly on the gap, and may not be converged. So the lines' areas are unsettled, and nothing that rests on them counts as a value.", "By the unsettled areas, the line of largest area, at 103 cm⁻¹ and of symmetry A1g, has an efficiency of 3685 × 10⁻⁹ per cm and steradian, and 67% of the area of all the lines. Together, they have 5538 × 10⁻⁹ per cm and steradian.", "With a least direct gap of only 0.59 eV in r²SCAN+rVV10, the Raman strengths are rough, and in our test a gap of 1.2 eV gave ZnO the wrong strongest line. They grow fast as a gap narrows, so any error in the gap shows in them, and a laser of 2.33 eV that is near the real gap, or above it, gives other strengths, by resonance.", "The lowest frequency is too near zero to tell whether the crystal would distort, since for such a vibration a real one under 20 cm⁻¹ can't be told from an imaginary one.", "The polar mode at 17 cm⁻¹ is so soft that a small error in the forces would move it far.", "A separate calculation of its harmonic spectrum, by frozen waves, found no imaginary mode at its own wavevectors."]}, "run_times": {"this_property": ["r²SCAN+rVV10 finite-difference Γ-point phonons with their ground state, 2 runs (16 atoms): 50 s (4×4×4 k-mesh) and 4.8 min (7×7×7 k-mesh) on 16 vCPUs (AMD EPYC).", "r²SCAN DFPT permittivity and Born charges with their ground state (16 atoms, 4×4×4 k-mesh, 7×7×7 k-mesh for the density and further k-points of its own for the field's response): 75 s on 16 vCPUs (AMD EPYC).", "r²SCAN DFPT Raman tensors and χ⁽²⁾ with their ground state (16 atoms, 3×3×3 k-mesh, 5×5×5 k-mesh for the density and further k-points of its own for the field's response): 25 min on 16 vCPUs (AMD EPYC).", "Together these used 8.6 vCPU-hours."]}}